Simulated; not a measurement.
{"title": "AlCH₃(g) → AlCH₃*, on InN(11-20)", "sort": "adsorption of a growth species", "process": "epitaxy on InN from the vapour, or its doping, pretreatment or contamination", "equation": "AlCH₃(g) → AlCH₃*", "surface": "InN(11-20): the unreconstructed a-plane. It is clean. In the equation, * marks a group on the surface.", "molecules": ["monomethylaluminium"], "series": [{"series": "adsorption of a growth species, as the crystal changes (reaction: AlCH₃(g) → AlCH₃*; face: (11-20); cover: none)", "what_changes": "the crystal", "here": "InN"}, {"series": "adsorption of a growth species, as the reaction changes (crystal: InN; face: (11-20); cover: none)", "what_changes": "the reaction", "here": "AlCH₃(g) → AlCH₃*"}, {"series": "adsorption of a growth species, as the face changes (reaction: AlCH₃(g) → AlCH₃*; crystal: InN; cover: none)", "what_changes": "the face", "here": "(11-20)"}], "method": {"slab": "The slab has 5 atomic layers, and was built at the bulk's r²SCAN+rVV10 lattice constants. Its lowest layer is held, as is the underside's ending of H. The top's reconstruction and cover were chosen, and weren't tested against others. For this record DFT relaxed all but the 32 held atoms of the slab's 96 (In₄₀N₄₀H₁₆), in a periodic cell of 12.25 by 11.41 Å at 90° (1.40 nm²) that is 25 Å high.", "dft": "Plane-wave PAW DFT in our DFT code, with a cutoff of 510 eV (around which the plane waves fade out), a 2×2 mesh of k-points shifted from Γ by 0.5 and 0.5 of a step, Gaussian smearing of 0.02 eV and a dipole correction. Each gas is one molecule in a box, at the same cutoff. Structures were converged on r²SCAN+rVV10's own forces, to 0.03 eV/Å unless a doubt says otherwise, by our optimiser, in which a learned potential only chooses the next point. Each energy is then a single point with a search for lower electronic states, magnetic ones included. The values in HSE06-D3(BJ), rev-vdW-DF2, RPBE and ωB97M-V are such single points on r²SCAN+rVV10's structures, and not those methods' own minima or saddles. RPBE has no dispersion term, so can put a state that dispersion binds, as it does a large adsorbed molecule, far too high.", "search": "Where a state's sites or forms were searched, that was done with the potential PET-MAD (PET-MAD-S 1.6, learned from r²SCAN without spin), with D3(BJ) added. DFT relaxed the lowest few, and its lowest is given, passing over any that were seen to have split or swapped atoms. A lower form may exist."}, "known_errors": ["This sort of step hasn't been checked against measurements. Where 17 of our saddles' energies from the gas were set against experiments, mostly for small molecules on silicon and metals, r²SCAN+rVV10 was off by 0.38 eV on average (70% of their mean size), and too low in 16. On the same structures the error was 0.30 eV (55%) in rev-vdW-DF2, 0.28 eV (51%) in RPBE.", "On our structures, mostly of non-metals, VASP's single points repeated 133 of r²SCAN+rVV10's barriers to 0.008 eV on average (1% of their mean size), and 159 reaction energies to 0.012 eV (1%). A finer k-mesh moved such values by under 0.01 eV on average (under 1%), and by 0.17 eV at most.", "Energies are electronic ones, extrapolated to no smearing, with no zero-point, thermal or entropy terms and no spin–orbit coupling. They hold for this slab and coverage, and the slab's size wasn't varied for this case."], "values": [{"quantity": "adsorption energy", "definition": "The energy with the molecule in the lowest place that was found, less that of the surface and the molecule apart, so it's negative where it binds. No path from the gas was calculated.", "eV": {"r²SCAN+rVV10": -3.57, "HSE06-D3(BJ)": -3.52, "rev-vdW-DF2": -3.15, "RPBE": -2.52}, "agreement": "The slab's 3 methods with dispersion agree on the sign, and span 0.42 eV, or 12% of r²SCAN+rVV10's value. RPBE, without dispersion, has the same sign as r²SCAN+rVV10."}], "states": {"about": "All of these are r²SCAN+rVV10's, unless a key names another method. An atom's number is its place in the cell, and a bonded neighbour is any atom within about 1.3 times the sum of the covalent radii, which at a saddle can be a mere contact. A slab's gap and edges are those of the whole thin slab at its k-points, surface states and underside included, so they aren't the material's own. Those points omit Γ, so they can overstate even the slab's gap, and serve only to compare states. Where a molecule has no bound empty level, its LUMO is a state of its box. The dipole is the whole cell's, and is positive where its positive end is on top.", "each": [{"state": "the surface", "formula": "In₄₀N₄₀H₁₆", "forms_relaxed_by_dft": 1, "gap_eV": {"r²SCAN+rVV10": 1.49, "HSE06-D3(BJ)": 2.12}, "band_edges_from_the_vacuum_eV": {"r²SCAN+rVV10": {"highest_filled": -5.56, "lowest_empty": -4.07}, "HSE06-D3(BJ)": {"highest_filled": -5.89, "lowest_empty": -3.77}}, "dipole_e_Å": 0.4}, {"state": "AlCH₃ in the gas", "formula": "AlCH₃", "bonded_neighbours_Å": {"Al1": "C2 1.98", "C2": "H4 1.10, H3 1.10, H5 1.10, Al1 1.98"}, "bader_charges_e": {"Al1": 0.81, "C2": -0.78}, "homo_lumo_gap_eV": {"r²SCAN+rVV10": 2.89, "HSE06-D3(BJ)": 3.46}}, {"state": "AlCH₃ on the surface", "formula": "AlIn₄₀CH₁₉N₄₀", "forms_relaxed_by_dft": 5, "bonded_neighbours_Å": {"Al97": "N7 1.86, C98 1.97, In13 2.72", "C98": "H101 1.09, H100 1.10, H99 1.10, Al97 1.97"}, "bader_charges_e": {"Al97": 1.74, "C98": -0.8}, "gap_eV": {"r²SCAN+rVV10": 1.07, "HSE06-D3(BJ)": 1.59}, "band_edges_from_the_vacuum_eV": {"r²SCAN+rVV10": {"highest_filled": -4.82, "lowest_empty": -3.75}, "HSE06-D3(BJ)": {"highest_filled": -5.08, "lowest_empty": -3.48}}, "dipole_e_Å": 0.61, "positions_Å": "N7 5.05 5.09 14.58; In13 5.04 8.58 14.74; Al97 4.11 6.22 15.71; C98 2.68 5.35 16.75; H99 2.25 4.46 16.26; H100 3.11 4.96 17.69; H101 1.87 6.02 17.05"}]}, "run_times": ["relaxations with the learned potential PET-MAD and D3(BJ) (101 atoms): 163 s on 8 vCPUs (AMD EPYC).", "r²SCAN+rVV10 relaxation in our DFT code, with the learned potential PET-MAD choosing the steps, 6 runs (96 to 101 atoms): 63 to 154 s each on 16 vCPUs (AMD EPYC, Intel Xeon, Intel Xeon 6975P-C).", "r²SCAN+rVV10 single point in our DFT code, with a search for lower electronic states, 6 runs (96 to 101 atoms): 150 to 278 s each on 16 vCPUs (AMD EPYC, Intel Xeon).", "rev-vdW-DF2 single point in our DFT code, with a search for lower electronic states, 2 runs (96 to 101 atoms): 99 to 129 s each on 16 vCPUs (AMD EPYC, Intel Xeon).", "RPBE single point in our DFT code, with a search for lower electronic states, 2 runs (96 to 101 atoms): 85 to 119 s each on 16 vCPUs (AMD EPYC).", "HSE06-D3(BJ) single point in our DFT code, with a search for lower electronic states, 2 runs (96 to 101 atoms): 839 to 1,408 s each on 16 vCPUs (AMD EPYC, Intel Xeon).", "ωB97M-V single point in our DFT code, with a search for lower electronic states (96 atoms): 2,466 s on 16 vCPUs (AMD EPYC).", "r²SCAN+rVV10 relaxation of a molecule in our DFT code, with the learned potential PET-MAD choosing the steps (5 atoms): 15 s on 8 vCPUs (AMD EPYC).", "r²SCAN+rVV10 single point of a molecule in our DFT code, with a search for lower electronic states (5 atoms): 24 s on 8 vCPUs (AMD EPYC).", "rev-vdW-DF2 single point of a molecule in our DFT code, with a search for lower electronic states (5 atoms): 20 s on 8 vCPUs (Intel Xeon).", "RPBE single point of a molecule in our DFT code, with a search for lower electronic states (5 atoms): 14 s on 8 vCPUs (Intel Xeon).", "HSE06-D3(BJ) single point of a molecule in our DFT code, with a search for lower electronic states (5 atoms): 15 s on 8 vCPUs (Intel Xeon).", "ωB97M-V single point of a molecule in our DFT code, with a search for lower electronic states (5 atoms): 54 s on 8 vCPUs (Intel Xeon)."]}